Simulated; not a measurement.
{"formula": "AuInAs2", "space_group": "P2/m", "property": "band gap", "method": {"name": "HSE06, without phonons or spin–orbit coupling, but for the values that name the coupling", "program": "dft", "known_error": "In our tests HSE06 closed several narrow gaps, of up to 0.3 eV, and an optical one of 0.75 eV. A zero can also be false where the real crystal has a lower symmetry."}, "values": {"band_gap_eV": 0.0, "band_gap_with_spin_orbit_eV": 0.0}, "structure": {"cell": {"a": 4.654, "b": 3.933, "c": 5.102, "beta": 106.16}, "sites": [["Au", "1a", 0, 0, 0], ["In", "1g", 0.5, 0, 0.5], ["As", "2n", 0.2629, 0.5, 0.8226]], "relaxed_in": "r²SCAN", "starting_structure": "a calculated one from the Alexandria database"}, "ground_state": {"method": "r²SCAN", "program": "dft", "energy_above_hull_meV_per_atom": 132, "band_gap_eV": 0.0, "band_gap_with_spin_orbit_eV": 0.0, "magnetic_order": "none"}, "notes_on_the_results": {"notes": ["When HSE06 is made self-consistent with spin–orbit coupling, there is still no gap.", "The remaining notes are on the crystal's structure and ground state.", "Another structure of this formula, one from Alexandria in space group C2/m, lies 78 meV per atom below the crystal."]}, "run_times": {"this_property": ["HSE06 single point with band energies (4 atoms, 180 k-points, bands at 14 k-points): 21 s on 16 vCPUs (Intel Xeon).", "r²SCAN+SOC single point with band energies (4 atoms, 294 k-points, with a search for the band edges over many further k-points): 7 s on 16 vCPUs (AMD EPYC).", "HSE06+SOC single point with band energies (4 atoms, 180 k-points, bands at 4 k-points): 2.0 min on 16 vCPUs (AMD EPYC).", "Together these used 39 vCPU-minutes."]}}